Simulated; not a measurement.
{"formula": "Rb2CaHfTe4", "space_group": "P2/m", "property": "refractive index and optical absorption", "method": {"name": "r²SCAN+rVV10 by independent particles, moved to HSE06's gap, without excitons, local fields, phonons or spin–orbit coupling", "program": "dft", "known_error": "In our tests on 54 crystals with direct gaps over 1.2 eV, it missed the refractive index measured below the gap by 3% on average, while Abbe numbers were about a quarter too high, and absorption near the edge was often only half the measured."}, "notes": ["If p, d or f levels of Te form a band edge, spin–orbit coupling mixes them, which can brighten a weak or forbidden transition, though not one that parity forbids, and can shrink the spread between polarisations.", "The onsets share the error of HSE06's gap. In our tests on 150 semiconductors to which it gave 1 to 4 eV, HSE06 missed the measured gap by 0.3 eV on average, and was up to about 1 eV too narrow in ionic ones.", "The remaining notes are on the crystal's structure and ground state.", "Without spin–orbit coupling, a narrow gap in r²SCAN+rVV10 of a compound of Sb, Te, Hg or Tl can be too wide as well as too narrow.", "With spin–orbit coupling a gap in r²SCAN+rVV10 is usually too narrow, so it needn't be nearer the real one than the gap without."], "caution": "Some of these results are doubtful; see the notes after them.", "structure": {"cell": {"a": 7.744, "b": 4.369, "c": 8.734, "beta": 106.26}, "sites": [["Rb", "1a", 0, 0, 0], ["Rb", "1e", 0.5, 0.5, 0], ["Ca", "1f", 0, 0.5, 0.5], ["Hf", "1g", 0.5, 0, 0.5], ["Te", "2m", 0.2568, 0, 0.6982], ["Te", "2n", 0.2879, 0.5, 0.3069]], "relaxed_in": "r²SCAN+rVV10", "starting_structure": "a calculated one from the Alexandria database"}, "values": {"refractive_index_at_long_wavelengths": 2.64, "electronic_permittivity": 6.97, "refractive_index_at_589_nm": 3.09, "refractive_index_at_589_nm_by_polarisation": {"at 34° from c": 2.83, "along b": 3.08, "at 17° from a": 3.35}, "birefringence_at_long_wavelengths": 0.328, "birefringence_at_589_nm": 0.526, "abbe_number": null, "onset_of_direct_absorption_at_1_per_μm_eV": 1.1, "onset_above_band_gap_eV": 0.1, "onset_of_direct_absorption_at_10_per_μm_eV": 2.45, "direct_absorption_at_589_nm_per_μm": 0.94, "efficiency_of_an_ideal_solar_cell_0.5_μm_thick_by_direct_absorption_percent": 24.6}, "ground_state": {"method": "r²SCAN+rVV10", "program": "dft", "energy_above_hull_meV_per_atom": 19, "magnetic_order": "none"}, "notes_on_the_results": {"notes": ["Every transition is moved up by 0.37 eV, which makes the least direct gap 1.00 eV, as in HSE06. That is also its band gap.", "The transition across r²SCAN+rVV10's least direct gap, at Γ, is weak: its Kane energy 2|p|²/m is 0.27 eV, as a mean over polarisations. The first transition at that point whose mean Kane energy is 1 eV or more lies 1.22 eV higher.", "Some polarisation reaches 1 per μm at 1.02 eV, and at 2.21 eV all of them do, a spread of 1.20 eV. The first polarisation lies along b and the last along b, 0° apart. In between, the strongest absorption falls back to 1.2 per μm, at 1.91 eV.", "Up to 8 eV, the mean ε₂, smoothed by 0.1 eV, has peaks of 1.0 at 1.5 eV, 9.9 at 2.7 eV, 5.0 at 4.4 eV and 7.3 at 5.3 eV.", "Light of 589 nm lies above the direct gap, so the index there is the real part of a complex one, which we haven't tested and which can change fast with the wavelength. The mean index rises by 1.0694 from 656 to 486 nm, for an Abbe number of 2.0, which doesn't count, since the crystal absorbs at or near those wavelengths.", "Sunlight (AM1.5G) offers 48.4 mA/cm² above the band gap of 1.00 eV, of which a film 500 nm thick on a mirror, with no reflection at its front, absorbs 38.2. With only the radiative loss of a perfect absorber with that gap, a film's efficiency would be 24.6%.", "Spin–orbit coupling, which is left out, narrows the least direct gap by 0.22 eV, and may move the onsets by as much. The absorption at 589 nm could then be much stronger."]}, "run_times": {"this_property": ["HSE06 single point with band energies (8 atoms, 48 k-points, bands at 3 k-points): 19 s on 16 vCPUs (Intel Xeon).", "r²SCAN+rVV10 single point with independent-particle optics (8 atoms, 120 k-points, 60-point k-mesh for the optics, 118 bands, k·p interpolation between the k-points): 98 s on 4 vCPUs (Intel Xeon).", "r²SCAN+rVV10 single point with independent-particle optics (8 atoms, 120 k-points, 1 k-point for the optics, 24 empty bands): 62 s on 4 vCPUs (Intel Xeon).", "Together these used 16 vCPU-minutes."]}}